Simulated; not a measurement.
{"formula": "Mg3Rh2P2", "space_group": "Pbcm", "property": "relaxed structure and formation energy", "method": {"name": "r²SCAN", "program": "dft", "known_error": "On compounds other than oxides and halides in our tests, it missed measured formation enthalpies by 0.06 eV per atom and volumes by 1.6% on average. Its competing phases and elements may have used any of our builds. Put on one zero, their energies agreed within 0.13 meV per atom in nine of ten, but about one magnetic run in fifty ended in another state."}, "notes": ["A learned potential took the relaxation's first steps, and DFT finished it. No distortion of lower symmetry was looked for, except any that an order of spins or orbitals brings, so the crystal may be unstable against one.", "The hull is built from a list of measured and predicted phases of these elements, in the same method. Most of those were relaxed by a learned potential and then loosely by DFT, which in a few left the potential's cell as it was.", "In our tests the cohesive energies of 22 transition metals missed by 0.4 eV per atom on average, and a compound carries its elements' errors in proportion.", "The states at the Fermi level are averaged over about 0.1 eV.", "A label such as Mg1 counts that element's sites, in the structure's order.", "The formation energy is relative to hcp Mg, fcc Rh and black P (measured enthalpies usually start from red P or else from white P, which lies higher).", "Our list of phases has no other structure of this formula, so none was compared."], "values": {"formation_energy_eV_per_atom": -0.779, "energy_above_hull_meV_per_atom": 20, "cohesive_energy_eV_per_atom": 4.03, "band_gap_eV": 0.0, "states_at_fermi_level_per_eV_per_atom": 0.29, "unenhanced_sommerfeld_coefficient_mJ_per_K2_per_mol_of_atoms": 0.68, "density_g_per_cm3": 4.97, "volume_Å3_per_atom": 16.26, "magnetic_order": "none", "dimensions_of_bonding": 3, "is_polar": false, "nearest_neighbours_Å": {"Rh–P": 2.31, "Mg–P": 2.65}, "neighbours": {"Mg1": "5 P at 2.67 to 3.08 Å and 4 Rh (2 at 2.83 and 2 at 2.85 Å)", "Mg2": "5 P (3 at 2.65 to 2.89 and 2 at 3.27 to 3.29 Å), 4 Rh (1 at 2.69, 1 at 2.71 and 2 at 2.91 Å) and 6 Mg at 3.25 to 3.37 Å", "Rh": "3 P (1 at 2.31 and 2 at 2.35 Å), 6 Mg at 2.69 to 2.91 Å and 1 Rh at 2.70 Å", "P1": "4 Rh (2 at 2.31 and 2 at 2.35 Å) and 8 Mg at 2.89 to 3.29 Å [distorted PRh₄Mg₈ icosahedron]", "P2": "2 Rh at 2.35 Å (106° apart) and 7 Mg at 2.65 to 3.08 Å"}, "lowest_mixture_of_other_formulas": [{"formula": "Mg4Rh4P3", "space_group": "C2/c", "share_of_atoms": 0.74, "formation_energy_eV_per_atom": -0.817, "structure_is_from": "our own calculations"}, {"formula": "Mg3P2", "space_group": "Ia-3", "share_of_atoms": 0.21, "formation_energy_eV_per_atom": -0.824, "structure_is_from": "the Materials Project"}, {"formula": "Mg2Rh", "space_group": "I4/mmm", "share_of_atoms": 0.05, "formation_energy_eV_per_atom": -0.429, "structure_is_from": "the Materials Project"}], "energy_above_that_mixture_meV_per_atom": 20}, "structure": {"cell": {"a": 5.231, "b": 7.356, "c": 11.834}, "sites": [["Mg", "4d", 0.1276, 0.237, 0.25], ["Mg", "8e", 0.3676, 0.6125, 0.6076], ["Rh", "8e", 0.152, 0.5243, 0.091], ["P", "4c", 0.0897, 0.25, 0], ["P", "4d", 0.3936, 0.6109, 0.25]], "relaxed_in": "r²SCAN", "before_relaxation": {"source": "a guess, made by putting other elements into another crystal's structure, and relaxing or resizing it with learned potentials", "space_group": "Pbcm", "cell": {"a": 5.173, "b": 7.332, "c": 12.118}, "sites": [["Mg", "4d", 0.1315, 0.2334, 0.25], ["Mg", "8e", 0.3668, 0.6197, 0.6061], ["Rh", "8e", 0.1511, 0.5199, 0.0901], ["P", "4c", 0.0815, 0.25, 0], ["P", "4d", 0.3862, 0.5976, 0.25]]}}, "notes_on_the_results": {"notes": ["Through its 5 P, Mg1 shares faces with 2 Mg, edges with 4 Mg and 4 Rh, and corners with 18 Mg (Mg–P–Mg 82 to 172°) and 6 Rh. Through its 5 P, Mg2 shares a face with 1 Mg, edges with 8 Mg and 4 Rh, and corners with 14 Mg (Mg–P–Mg 109 to 176°) and 8 Rh. Through its 3 P, Rh shares edges with 6 Mg and 1 Rh, and corners with 11 Mg and 5 Rh (Rh–P–Rh 106 to 164°).", "No moments survive from a start with parallel spins."]}, "run_times": {"relaxation_and_ground_state": ["The learned potential PET-MAD, first guess at the structure, which DFT may not use (28 atoms): 17 s on 4 vCPUs (AMD EPYC).", "r²SCAN single point (28 atoms, 24 k-points, spin-polarised): 29 s on 4 vCPUs (AMD EPYC).", "r²SCAN single point, 3 runs (28 atoms): from 8 s (105 k-points, light settings) to 15 s (210 k-points) on 16 vCPUs (AMD EPYC), summing to 36 s.", "r²SCAN relaxation, 2 runs (28 atoms): 20 s (210 k-points, 5 steps) and 28 s (105 k-points, 6 steps) on 16 vCPUs.", "r²SCAN single point with band energies (28 atoms, 108 k-points, bands at 108 k-points): 27 s on 16 vCPUs (AMD EPYC).", "Together these used 33 vCPU-minutes."]}}